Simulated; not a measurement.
{"step": "SiH2Cl2* → SiH2Cl* + Cl*", "covered_by": "Br*, 10 in the cell, or 7.4 a nm²", "face": "Mo₃Si(110)", "about": "Part of a network of reactions for the thermal atomic layer deposition of Mo3Si on itself. The slab was cut from the crystal at rev-vdW-DF2's lattice (a = 4.891 Å), and is 6.7 Å thick, with its lowest 44% of atoms held and Si outermost. In rev-vdW-DF2 it had the lowest surface energy of 15 endings of 5 low-index faces that aren't polar, each in its smallest cell, at chemical potentials midway between those of the film's equilibria with its two neighbouring solids. In rev-vdW-DF2's tests of this slab with Cl, CO and an adatom, a finer k-mesh than the energies' moved an energy of adsorption by up to 0.008 eV (0.5%), a wider cell (where the site was the same) by 0.005 eV (0.3%), and more held layers by 0.05 eV (3.1%), where the percentages are of those energies' mean size.", "method": "Plane-wave PAW DFT in our DFT code. rev-vdW-DF2 made the structures and vibrations, from starts that learned potentials proposed, and r²SCAN+rVV10, optB88-vdW and RPBE are single points on those structures. optB88-vdW is close kin to rev-vdW-DF2, so their agreement shows little. RPBE has no dispersion, so it binds large fragments too weakly, to the slab and to each other. A star marks what is adsorbed. Energies are electronic, with no zero-point energy unless they say so. PET-MAD ran with D3 dispersion. The slab is Mo48Si24, with its lowest 32 atoms held, in a cell of 1.35 nm² by 25 Å, with a dipole correction. Its k-mesh is 2×2 shifted for structures and 3×3 shifted for energies, which are extrapolated from a Gaussian smearing of 0.2 eV. Each energy had a search for lower electronic states. rev-vdW-DF2's also tested for a magnet, and the other methods have spin only where it found one. In a bond or a structure the slab's atoms are marked (s) and the layer's (l), and z is from the slab's highest atom under the layer alone. Atoms count as bonded within 1.22 times the sum of their covalent radii plus 0.1 Å, and hollows of different stacking aren't told apart. Wavenumbers are with the slab held still, so by the reduced mass the stretch of a bond to one of its atoms is too low, by up to about half where that atom is much the lighter. The layer is held still too, so the stretch of a heavy atom's bond to one of its light atoms can be several times too low. The layer's copies are spectators, and whatever the equation names is added to them. Every structure has that same count, which stay whole on the slab but are arranged anew, and its energy is taken against the layer alone, as its own search arranged it, which needn't be the lowest way. What is added can squeeze the spectators into the rest of a small cell, which can cost more than on a wide face at this coverage. Only a metal atom that is added, bare or in a complex, may bond to spectators, and not if one of its ligands is their like. Any other bond to one counts as another species, and so as another step. Whether such a layer would form, or last at a process's temperature, isn't tested here. Each reactant and product is at its lowest found, in a cell of its own with the whole layer. But SiH2Cl2* was sought by landing the free molecule, so a lower form may lie behind a barrier. A path may pass through such a form, and the values still count from the given one.", "the_layer_alone_in_rev-vdW-DF2": {"copies_by_their_bonds": {"Br to 1 Mo and 1 Si": 6, "Br to 1 Mo": 2, "Br to 1 Si": 2}}, "search": "The learned potential PET-MAD began 18 scans and 40 guesses with the bonds half made, tried tops in 96 further arrangements of the spectators, and refined the lowest. DFT tried 2 of its lowest paths, and a lower one may exist. Moves between sites, of the spectators too, are taken to be faster than the step.", "known_errors": ["Against 15 barriers of small molecules on Ru, Rh, Ir and NiAl, derived from measurements (three are those of functionals that match molecular beams, one of them RPBE), the mean absolute error was 0.41 eV (46% of the mean size) in rev-vdW-DF2, 0.50 (55%) in r²SCAN+rVV10, 0.35 (39%) in optB88-vdW and 0.16 (18%) in RPBE. On average rev-vdW-DF2 put the 7 from the gas 0.56 eV (77%) too low, the 5 splittings on the surface 0.29 eV (31%) too low and the 3 recombinations 0.28 eV (22%) too high. In rev-vdW-DF2, 29 differences between them of over 0.2 eV (0.87 on average) were 58% off, and 86% had the right sign. So rev-vdW-DF2 missed our pass mark (0.2 eV and 25%, with differences under 50% off and 85% right in sign). RPBE met it. Trends between faces are barely tested. No measured case had a halogen, a precursor or a large ligand, or was on Mo or a silicide.", "That check is of clean faces. Among spectators only two values were checked, water's binding among O on Ru and CO's barrier to burning among O on Rh (with 0.44 of a layer, against the measured 0.5), and the mean absolute error was 0.18 eV (20% of the mean size) in rev-vdW-DF2, 0.33 (37%) in r²SCAN+rVV10, 0.18 (21%) in optB88-vdW and 0.27 (30%) in RPBE. These are too few for a pass.", "A lower arrangement may exist. A fragment that is no step's reactant has seldom had such a start.", "Of 161 random states and tops on covered faces, a search twice as long from another seed found one lower by over 0.1 eV for 29 (18%), by 1.12 eV at most, and only a higher one for 25. It found one for 1 of the 2 that had none.", "In 14 random cases with no spin in the narrower cells, VASP's r²SCAN+rVV10 gave the saddles' heights over their two ends within 0.008 eV of this program's on average (1.0% of their mean size), and 0.04 eV at worst."], "outcome": "The top is a saddle that was converged on DFT's forces, with a negative curvature along its mode. DFT relaxations from its two sides gave the structures before and after it. Those could stop at 0.05 eV/Å, so either may be a shelf and no true minimum.", "top_above_the_reactants_eV": {"covered": {"rev-vdW-DF2": 2.22, "r²SCAN+rVV10": 2.36, "optB88-vdW": 2.55, "RPBE": 3.29, "range": "1.07 eV, 41% of their mean size (0.33 eV without RPBE)"}, "clean": {"rev-vdW-DF2": 0.31, "r²SCAN+rVV10": 0.32, "optB88-vdW": 0.33, "RPBE": 0.35}}, "top_above_the_free_molecule_eV": {"covered": {"rev-vdW-DF2": 1.92, "r²SCAN+rVV10": 2.02, "optB88-vdW": 2.14, "RPBE": 3.56, "range": "1.64 eV, 68% of their mean size (0.22 eV without RPBE)", "signs": "agree"}, "clean": {"rev-vdW-DF2": -1.25, "r²SCAN+rVV10": -1.35, "optB88-vdW": -1.11, "RPBE": -0.42}}, "top_above_the_products_eV": {"covered": {"rev-vdW-DF2": 0.96, "r²SCAN+rVV10": 1.11, "optB88-vdW": 1.03, "RPBE": 0.92, "range": "0.19 eV, 19% of their mean size (0.15 eV without RPBE)"}, "clean": {"rev-vdW-DF2": 0.21, "r²SCAN+rVV10": 0.09, "optB88-vdW": 0.29, "RPBE": 0.18}}, "reaction_energy_eV": {"covered": {"rev-vdW-DF2": 1.27, "r²SCAN+rVV10": 1.26, "optB88-vdW": 1.52, "RPBE": 2.38, "range": "1.12 eV, 70% of their mean size (0.26 eV without RPBE)", "signs": "agree"}, "clean": {"rev-vdW-DF2": 0.11, "r²SCAN+rVV10": 0.23, "optB88-vdW": 0.04, "RPBE": 0.17}}, "rise_of_the_top_from_the_clean_face_eV": {"rev-vdW-DF2": 3.17, "r²SCAN+rVV10": 3.37, "optB88-vdW": 3.25, "RPBE": 3.98, "range": "0.81 eV, 24% of their mean size (0.20 eV without RPBE)", "signs": "agree"}, "rates": {"about": "By transition-state theory, at kT/h over the highest in free energy of the top and the two sides, with no tunnelling, diffusion or count of equivalent paths. Where two fragments meet, a constant is per site, and is to be multiplied by both coverages. The adsorbate's atoms vibrate harmonically on a rigid slab, with imaginary modes and those under 50 cm⁻¹ raised to that, which understates the entropy of what is loosely bound. They leave out the layer's own vibrations and the entropy of its arrangements.", "°C": [200, 300, 400], "forward": {"rev-vdW-DF2_zero_point_change_to_the_top_eV": -0.04, "rev-vdW-DF2_prefactor_over_the_top_at_300_°C_per_s": "1.0e+11", "log10_rate_constant_per_s": {"rev-vdW-DF2": [-12.2, -8.2, -5.3], "r²SCAN+rVV10": [-13.7, -9.4, -6.4], "optB88-vdW": [-15.8, -11.1, -7.8], "RPBE": [-23.7, -17.6, -13.4], "range": [11.5, 9.4, 8.1], "range_without_RPBE": [3.6, 2.9, 2.5]}}, "backward": {"rev-vdW-DF2_zero_point_change_to_the_top_eV": -0.03, "rev-vdW-DF2_prefactor_over_the_top_at_300_°C_per_s": "4.9e+12", "log10_rate_constant_per_s": {"rev-vdW-DF2": [2.8, 4.5, 5.7], "r²SCAN+rVV10": [1.2, 3.2, 4.6], "optB88-vdW": [1.9, 3.8, 5.2], "RPBE": [3.2, 4.9, 6.0], "range": [2.0, 1.7, 1.4], "range_without_RPBE": [1.6, 1.3, 1.1]}}, "from_the_gas": {"about": "Of an ideal gas that is trapped at every collision, and then either leaves or takes this step, on 15 sites a nm². It assumes a free way to where the path begins, which may be a ready hole in the layer, so the real chance may be orders of magnitude lower.", "collisions_per_site_and_s_at_10_Pa": [8000.0, 7300.0, 6700.0], "log10_chance_per_collision_if_the_way_in_is_free": {"rev-vdW-DF2": [-25.5, -21.8, -19.2], "r²SCAN+rVV10": [-26.6, -22.7, -20.0], "optB88-vdW": [-27.9, -23.8, -20.9], "RPBE": [-43.1, -36.3, -31.5], "range": [17.6, 14.5, 12.3], "range_without_RPBE": [2.4, 2.0, 1.7]}}}, "in_rev-vdW-DF2": {"apart": {"SiH2Cl2*": "it lies clear of the slab", "Cl*": "Cl to 1 Si", "SiH2Cl*": "Si to 1 Mo and 1 Si; H to 1 Mo"}, "along_the_path": {"before": {"eV_against_the_top_on_the_structures_mesh": -0.67, "parting_Si2–Cl5_Å": 2.15, "bonded": "Si to 2 Mo and 2 Si; H to 1 Mo (×2)"}, "top": {"eV_against_the_top_on_the_structures_mesh": 0.0, "parting_Si2–Cl5_Å": 2.85, "bonded": "Si to 1 Mo and 1 Si; H to 1 Mo; Cl to 1 Si"}, "after": {"eV_against_the_top_on_the_structures_mesh": -0.09, "parting_Si2–Cl5_Å": 3.38, "bonded": "Si to 1 Mo and 1 Si; H to 1 Mo; Cl to 1 Si"}}, "at_the_top": {"bonds_to_the_slab_Å": {"Si2–Mo(s)": [2.5], "Si2–Si(s)": [2.57], "H4–Mo(s)": [1.78], "Cl5–Si(s)": [2.21]}, "own_bonds_Å": {"Cl1–Si2": 2.06, "Si2–H3": 1.48, "Si2–H4": 1.7}, "bader_charge_e": -0.62, "bader_charges_e": {"Cl1": -0.71, "Si2": 1.83, "H3": -0.61, "H4": -0.45, "Cl5": -0.68}, "work_function_eV": {"the_layer_alone": 5.41, "with_it": 5.41}, "wavenumbers_cm-1": "94i 68 101 122 146 178 242 265 471 523 669 765 1032 1635 2190", "to_the_nearest_spectators_Å": ["H4–Br(l) 2.64", "H3–Br(l) 3.10", "Si2–Br(l) 3.13"], "structure_Å": "Cl1 0.00 0.00 3.30; Si2 0.44 1.10 1.61; H3 0.22 2.50 2.06; H4 1.63 0.00 1.11; Cl5 2.95 2.36 2.09; Mo(s) 1.12 0.14 -0.59; Si(s) -1.35 0.90 -0.22; Si(s) 2.78 2.15 -0.10; Br(l) 2.53 -2.19 2.28; Br(l) -1.30 5.20 2.28; Br(l) -2.63 1.72 1.67"}}, "notes": ["SiH2Cl2* is bound differently on the clean face (Si to 2 Mo and 2 Si; H to 1 Mo (×2)), so the two faces' values are of unlike states.", "In RPBE the reactant lies above the free molecule at this structure, so barriers and rates from that state mean little there."], "doubts": ["Some of these results are doubtful; see the notes after them."], "notes_on_the_results": {"doubts": ["In rev-vdW-DF2 2 of 3 starts of SiH2Cl2* on the clean face didn't stay as they were. The lowest of those became SiHCl2* + H*, 0.31 eV above the given state, which may be short-lived."]}, "run_times": ["a search for a fragment's layers with the learned potential PET-MAD (92 atoms): 2,892 s on 16 vCPUs (AMD EPYC).", "anneals by molecular dynamics, and relaxations with a learned potential, and not DFT (82 atoms): 86 s on one shared H100.", "relaxations with a learned potential, and not DFT (82 atoms): 2 s on one shared H100.", "rev-vdW-DF2 relaxation of a slab in our DFT code, 5 runs (82 atoms): 75 to 110 s each on 16 vCPUs (AMD EPYC).", "rev-vdW-DF2 single point on a slab in our DFT code, with a search for lower electronic states, 4 runs (82 to 87 atoms): 21 to 367 s each on 16 vCPUs (AMD EPYC).", "a search for a fragment's poses with the learned potential PET-MAD (77 atoms): 263 s on 16 vCPUs (AMD EPYC).", "a search for a step's saddles with the learned potential PET-MAD, 2 runs (77 to 87 atoms): 544 to 1,044 s each on 16 vCPUs (AMD EPYC).", "a search for a fragment's poses among spectators with the learned potential PET-MAD (87 atoms): 505 s on 16 vCPUs (AMD EPYC).", "rev-vdW-DF2 search for a saddle and its ends in our DFT code, with the learned potential PET-MAD choosing the steps (87 atoms): 882 s on 16 vCPUs (Intel Xeon).", "r²SCAN+rVV10 single point on a slab in our DFT code, with a search for lower electronic states, 2 runs (82 to 87 atoms): 125 to 141 s each on 16 vCPUs (AMD EPYC).", "optB88-vdW single point on a slab in our DFT code, with a search for lower electronic states, 2 runs (82 to 87 atoms): 44 to 73 s each on 16 vCPUs (AMD EPYC).", "RPBE single point on a slab in our DFT code, with a search for lower electronic states, 2 runs (82 to 87 atoms): 44 to 86 s each on 16 vCPUs (AMD EPYC, Intel Xeon).", "rev-vdW-DF2 force constants of an adsorbate by finite differences in our DFT code (87 atoms): 408 s on 16 vCPUs (AMD EPYC)."]}